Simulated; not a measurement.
{"formula": "Ca5Cu6O12", "space_group": "P2/c", "property": "relaxed structure and formation energy", "method": {"name": "r²SCAN", "program": "dft", "known_error": "On oxides and halides in our tests, it missed measured formation enthalpies by 0.07 eV per atom and volumes by 1% on average. Its competing phases and elements may have used any of our builds. Put on one zero, their energies agreed within 0.13 meV per atom in nine of ten, but about one magnetic run in fifty ended in another state."}, "notes": ["A learned potential took the relaxation's first steps, and DFT finished it. No distortion of lower symmetry was looked for, except any that an order of spins or orbitals brings, so the crystal may be unstable against one.", "The hull is built from a list of measured and predicted phases of these elements, in the same method. Most of those were relaxed by a learned potential and then loosely by DFT, which in a few left the potential's cell as it was.", "In our tests the cohesive energies of 22 transition metals missed by 0.4 eV per atom on average, and a compound carries its elements' errors in proportion.", "A label such as Ca1 counts that element's sites, in the structure's order.", "The formation energy is relative to fcc Ca, fcc Cu and O₂ molecules.", "Our list of phases has no other structure of this formula, so none was compared.", "The relaxed crystal is itself among the listed phases, one from the Materials Project.", "Its gap is called direct or indirect in the zone of the magnetic cell, which is twice as large as the crystal's primitive cell and folds its bands.", "r²SCAN can choose the wrong magnetic order, or give one to a crystal that really has none."], "caution": "Some of these results are doubtful; see the notes after them.", "values": {"formation_energy_eV_per_atom": -1.843, "energy_above_hull_meV_per_atom": 14, "cohesive_energy_eV_per_atom": 4.79, "band_gap_eV": 0.15, "gap_is_direct": false, "least_direct_gap_eV": 0.18, "density_g_per_cm3": 4.58, "volume_Å3_per_atom": 12.19, "magnetic_order": "antiferromagnetic", "kind_of_order_is_decided_in_this_method": true, "net_moment_μB_per_formula_unit": 0.0, "dimensions_of_bonding": 3, "is_polar": false, "nearest_neighbours_Å": {"Cu–O": 1.82, "Ca–O": 2.3}, "neighbours": {"Ca1": "8 O (4 at 2.30 to 2.31 and 4 at 2.73 to 2.76 Å)", "Ca2 and Ca3": "6 O at 2.30 to 2.53 Å [CaO₆ octahedron, angles 71 to 124°; more O from 3.09 Å]", "Cu1 and Cu3": "4 O at 1.92 to 1.99 Å [CuO₄ square, angles 81 to 97°]", "Cu2": "4 O (2 at 1.82 and 2 at 1.84 Å) [CuO₄ square, angles 87 to 94°]", "Cu4": "4 O (1 at 1.87, 2 at 1.88 and 1 at 1.89 Å) [CuO₄ square, angles 83 to 96°]", "O1 and O2": "2 Cu at 1.89 to 1.99 Å (91 to 92° apart) and 3 Ca at 2.35 to 2.53 Å", "O3 and O4": "2 Cu at 1.84 to 1.99 Å (94° apart) and 3 Ca (2 at 2.32 to 2.34 and 1 at 2.73 to 2.76 Å)", "O5 and O6": "2 Cu at 1.82 to 1.92 Å (97 to 98° apart) and 2 Ca at 2.30 to 2.31 Å"}, "shortest_distances_of_other_pairs_Å": {"Cu–Cu": 2.78, "Ca–Cu": 3.02, "Ca–Ca": 3.28}, "lowest_mixture_of_other_formulas": [{"formula": "Ca2CuO3", "space_group": "Immm", "share_of_atoms": 0.417, "formation_energy_eV_per_atom": -2.418, "structure_is_from": "the Materials Project"}, {"formula": "CaCu2O4", "space_group": "I4_1/a", "share_of_atoms": 0.304, "formation_energy_eV_per_atom": -1.502, "structure_is_from": "the Materials Project"}, {"formula": "CaCu3O4", "space_group": "Pm-3n", "share_of_atoms": 0.278, "formation_energy_eV_per_atom": -1.402, "structure_is_from": "the Materials Project"}], "energy_above_that_mixture_meV_per_atom": 14}, "measured": ["Measured: volume 12.23 Å³/atom (diffraction)."], "structure": {"cell": {"a": 5.434, "b": 6.354, "c": 16.799, "beta": 104.76}, "sites": [["Ca", "2e", 0, 0.26, 0.25], ["Ca", "4g", 0.005, 0.2505, 0.452], ["Ca", "4g", 0.0126, 0.2443, 0.8545], ["Cu", "2b", 0.5, 0.5, 0], ["Cu", "2f", 0.5, 0.018, 0.25], ["Cu", "4g", 0.4929, 0.0126, 0.082], ["Cu", "4g", 0.494, 0.4828, 0.6655], ["O", "4g", 0.2485, 0.4407, 0.5649], ["O", "4g", 0.2513, 0.0613, 0.9771], ["O", "4g", 0.2524, 0.0496, 0.1527], ["O", "4g", 0.2637, 0.4568, 0.3929], ["O", "4g", 0.264, 0.4693, 0.7323], ["O", "4g", 0.2704, 0.0038, 0.8117]], "relaxed_in": "r²SCAN", "before_relaxation": {"source": "a calculated one from the Materials Project", "space_group": "P2/c", "cell": {"a": 5.472, "b": 6.466, "c": 17.034, "beta": 104.97}, "sites": [["Ca", "2e", 0, 0.2561, 0.25], ["Ca", "4g", 0.0047, 0.2508, 0.452], ["Ca", "4g", 0.0093, 0.2457, 0.8547], ["Cu", "2b", 0.5, 0.5, 0], ["Cu", "2f", 0.5, 0.0135, 0.25], ["Cu", "4g", 0.4944, 0.0108, 0.082], ["Cu", "4g", 0.4951, 0.4865, 0.6655], ["O", "4g", 0.2473, 0.4448, 0.5645], ["O", "4g", 0.2513, 0.0573, 0.9774], ["O", "4g", 0.2523, 0.045, 0.1505], ["O", "4g", 0.2604, 0.4596, 0.3932], ["O", "4g", 0.2623, 0.4756, 0.7316], ["O", "4g", 0.2668, 0.0069, 0.8126]]}}, "notes_on_the_results": {"notes": ["Through its 8 O, Ca1 shares edges with 6 Ca and 4 Cu, and corners with 8 Cu. Through its 6 O, Ca2 shares edges with 6 Ca and 2 Cu, and corners with 8 Cu. Through its 6 O, Ca3 shares edges with 5 Ca and 2 Cu, and corners with 8 Cu. Through its 4 O, Cu1 shares edges with 2 Ca and 2 Cu, and corners with 8 Ca. Through their 4 O, Cu2 and Cu4 each share edges with 2 Ca and 2 Cu, and corners with 6 Ca. Through its 4 O, Cu3 shares edges with 2 Ca and 2 Cu, and corners with 7 Ca.", "Without a U, the gap in r²SCAN of a compound with moments on an open d shell can be several times too narrow."]}, "run_times": {"relaxation_and_ground_state": ["The learned potential PET-MAD, first guess at the structure, which DFT may not use (46 atoms): 11 s on 4 vCPUs (Intel Xeon).", "r²SCAN single point, 19 runs: from 21 s (46 atoms, 18 k-points, spin-polarised) to 2.8 min (92 atoms, 96 k-points, spin-polarised) on 16 vCPUs (AMD EPYC), summing to 18 min.", "r²SCAN relaxation (46 atoms, 72 k-points, spin-polarised, 7 steps): 95 s on 16 vCPUs (AMD EPYC).", "r²SCAN single point with band energies, 2 runs (92 atoms, 96 k-points, spin-polarised): 4.4 min (bands at 10 k-points) and 8.0 min (bands at 57 k-points) on 16 vCPUs (AMD EPYC).", "Together these used 8.6 vCPU-hours."]}}